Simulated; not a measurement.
{"formula": "LaNbPt2Sn2", "space_group": "Pmn2_1", "property": "elastic stiffness", "method": {"name": "r²SCAN, from the stresses under strains of about 1% with the atoms relaxed, at 0 K", "program": "dft", "known_error": "In our tests of r²SCAN on semiconductors and insulators without moments, the bulk modulus was typically 6% from the measured one (167 crystals), and the shear modulus 4%, mostly too high (57)."}, "notes": ["The constants are the independent ones, in Voigt's notation, with x along a and y in the plane of a and b.", "The first three moduli are a polycrystal's, as Hill's means of Reuss's and Voigt's bounds, and they give the sound speeds and the Debye temperature. The hydrostatic bulk modulus is a single crystal's, in the limit of zero pressure. The minimum conductivity is Cahill's estimate of what vibrations alone would carry in the same solid fully disordered, at high temperature, and isn't the crystal's.", "An elastically stable crystal can still have unstable vibrations.", "The values leave out spin–orbit coupling.", "The remaining notes are on the crystal's structure and ground state.", "In an intermetallic compound, boride, carbide or silicide of a transition metal, the gap in r²SCAN can be too wide as well as too narrow."], "structure": {"cell": {"a": 4.552, "b": 9.373, "c": 6.598}, "sites": [["La", "2a", 0, 0.1182, 0], ["Nb", "2a", 0, 0.6165, 0.001], ["Pt", "2a", 0, 0.3953, 0.7376], ["Pt", "2a", 0, 0.8356, 0.7768], ["Sn", "2a", 0, 0.1477, 0.5075], ["Sn", "2a", 0, 0.6182, 0.4841]], "relaxed_in": "r²SCAN", "starting_structure": "a calculated one from the Open Quantum Materials Database"}, "values": {"bulk_modulus_GPa": 113, "shear_modulus_GPa": 47.9, "young_modulus_GPa": 126, "poisson_ratio": 0.31, "elastically_stable": true, "elastic_constants_GPa": {"C11": 196, "C12": 82.5, "C13": 82.1, "C22": 157, "C23": 74.2, "C33": 190, "C44": 36.5, "C55": 52.8, "C66": 51.8}, "density_g_per_cm3": 10.1, "hydrostatic_bulk_modulus_GPa": 112, "bulk_modulus_bounds_GPa": [112, 113], "shear_modulus_bounds_GPa": [47.3, 48.5], "universal_anisotropy_index": 0.14, "bulk_over_shear_modulus": 2.35, "young_moduli_along_x_y_z_GPa": [141, 113, 142], "linear_compressibilities_along_x_y_z_per_TPa": [2.33, 3.83, 2.77], "longitudinal_sound_speed_km_per_s": 4.17, "transverse_sound_speed_km_per_s": 2.17, "mean_sound_speed_km_per_s": 2.43, "debye_temperature_K": 253, "minimum_lattice_thermal_conductivity_W_per_m_K": 0.58}, "ground_state": {"method": "r²SCAN", "program": "dft", "energy_above_hull_meV_per_atom": 19, "magnetic_order": "none"}, "run_times": {"this_property": ["r²SCAN relaxation in a fixed cell for the elastic constants, 7 runs (12 atoms, 200 k-points): from 36 s (3 steps) to 99 s (5 steps) on 16 vCPUs (Intel Xeon), summing to 7.8 min.", "r²SCAN single point for the elastic constants (12 atoms, 200 k-points): 48 s on 4 vCPUs (Intel Xeon).", "Together these used 2.1 vCPU-hours."]}}